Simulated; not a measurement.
{"formula": "MnAlPa2O8", "space_group": "C2/m", "property": "relaxed structure and formation energy", "method": {"name": "r²SCAN", "program": "dft", "known_error": "On compounds of Pa to Cm in our tests, with or without rVV10, it missed over 50 measured formation enthalpies by 0.07 to 0.08 eV per atom and 147 volumes by 2.2% on average. Its competing phases and elements may have used any of our builds. Put on one zero, their energies agreed within 0.13 meV per atom in nine of ten, but about one magnetic run in fifty ended in another state."}, "notes": ["A learned potential took the relaxation's first steps, and DFT finished it. No distortion of lower symmetry was looked for, except any that an order of spins or orbitals brings, so the crystal may be unstable against one.", "The values with spin–orbit coupling rest on a further run, with no atom moved and the spins started along c. All the others leave it out. With Pa to Cm we haven't tested the coupling's effect on the formation energy against measurement, and it can differ much between functionals and between programs.", "The hull is built from a list of measured and predicted phases of these elements, in the same method. Most of those were relaxed by a learned potential and then loosely by DFT, which in a few left the potential's cell as it was.", "In our tests the cohesive energies of 22 transition metals missed by 0.4 eV per atom on average, and a compound carries its elements' errors in proportion.", "In our tests the cohesive energies of Th to Cm missed by up to 1 eV per atom.", "A label such as O1 counts that element's sites, in the structure's order.", "Our list of phases has no other structure of this formula, so none was compared.", "Few compounds of Pa have been made, so a missing competing phase is likelier than usual.", "Protactinium has no stable isotope, so this crystal is radioactive.", "Its gap is called direct or indirect in the zone of the magnetic cell, which is twice as large as the crystal's primitive cell and folds its bands.", "r²SCAN can choose the wrong magnetic order, or give one to a crystal that really has none."], "caution": "Some of these results are doubtful; see the notes after them.", "structure": {"cell": {"a": 6.732, "b": 6.37, "c": 7.112, "beta": 95.51}, "sites": [["Mn", "2a", 0, 0, 0], ["Al", "2c", 0, 0, 0.5], ["Pa", "4i", 0.4935, 0, 0.2538], ["O", "4g", 0, 0.2937, 0], ["O", "4h", 0, 0.2897, 0.5], ["O", "4i", 0.1726, 0, 0.2371], ["O", "4i", 0.2003, 0, 0.7014]], "relaxed_in": "r²SCAN", "before_relaxation": {"source": "a calculated one from the Alexandria database", "space_group": "C2/m", "cell": {"a": 6.794, "b": 6.469, "c": 7.12, "beta": 95.09}, "sites": [["Mn", "2a", 0, 0, 0], ["Al", "2c", 0, 0, 0.5], ["Pa", "4i", 0.4956, 0, 0.2542], ["O", "4g", 0, 0.2962, 0], ["O", "4h", 0, 0.2906, 0.5], ["O", "4i", 0.1765, 0, 0.2401], ["O", "4i", 0.1988, 0, 0.7025]]}}, "values": {"formation_energy_eV_per_atom": -3.234, "energy_above_hull_meV_per_atom": 134, "cohesive_energy_eV_per_atom": 6.76, "band_gap_eV": 2.11, "gap_is_direct": false, "least_direct_gap_eV": 2.27, "density_g_per_cm3": 7.35, "volume_Å3_per_atom": 12.65, "magnetic_order": "antiferromagnetic", "kind_of_order_is_decided_in_this_method": true, "net_moment_μB_per_formula_unit": 0.0, "formation_energy_with_spin_orbit_eV_per_atom": -3.252, "band_gap_with_spin_orbit_eV": 2.04, "dimensions_of_bonding": 3, "is_polar": false, "nearest_neighbours_Å": {"Al–O": 1.85, "Mn–O": 1.87, "Pa–O": 2.05}, "neighbours": {"Mn": "6 O (2 at 1.87, 2 at 1.95 and 2 at 2.62 Å) [MnO₄ square]", "Al": "6 O (2 at 1.85, 2 at 1.87 and 2 at 2.29 Å) [AlO₆ octahedron, uneven bonds, angles 76 to 104°]", "Pa": "6 O at 2.05 to 2.24 Å [PaO₆ octahedron, angles 72 to 106°]", "O1": "1 Mn at 1.87 Å and 2 Pa at 2.24 Å", "O2": "1 Al at 1.85 Å and 2 Pa at 2.20 Å", "O3": "1 Mn at 1.95 Å, 1 Pa at 2.15 Å and 1 Al at 2.29 Å", "O4": "1 Al at 1.87 Å, 1 Pa at 2.05 Å and 1 Mn at 2.62 Å"}, "shortest_distances_of_other_pairs_Å": {"Pa–Pa": 3.5, "Mn–Al": 3.56, "Mn–Pa": 3.63, "Al–Pa": 3.63}, "lowest_mixture_of_other_formulas": [{"formula": "MnPaO4", "space_group": "P2/c", "share_of_atoms": 0.5, "formation_energy_eV_per_atom": -3.113, "structure_is_by_analogy": true}, {"formula": "Pa2O5", "space_group": "R-3m", "share_of_atoms": 0.292, "formation_energy_eV_per_atom": -3.848, "structure_is_from": "our own calculations"}, {"formula": "Al2O3", "space_group": "R-3c", "share_of_atoms": 0.208, "formation_energy_eV_per_atom": -3.308, "structure_is_from": "the Materials Project"}], "energy_above_that_mixture_meV_per_atom": 134}, "notes_on_the_results": {"notes": ["Through its 6 O, Mn shares edges with 2 Al, and corners with 8 Pa. Through its 6 O, Al shares edges with 2 Mn, and corners with 8 Pa. Through its 6 O, Pa shares edges with 2 Pa, and corners with 4 Mn and 4 Al.", "The formation energy is relative to antiferromagnetic δ-Mn (lower in r²SCAN than its usual form), fcc Al, tetragonal Pa and O₂ molecules.", "Without a U, the gap in r²SCAN of a compound with moments on an open d shell can be several times too narrow."]}, "run_times": {"relaxation_and_ground_state": ["The learned potential PET-OMat, first guess at the structure, which DFT may not use (12 atoms): 12 s on 4 vCPUs (AMD EPYC).", "r²SCAN single point, 5 runs (spin-polarised): from 6 s (12 atoms, 72 k-points, light settings) to 11 s (24 atoms, 32 k-points, light settings) on 4 vCPUs (AMD EPYC), summing to 43 s.", "r²SCAN single point, 5 runs (spin-polarised): from 9 s (12 atoms, 256 k-points) to 30 s (24 atoms, 128 k-points) on 16 vCPUs (Intel Xeon), summing to 72 s.", "r²SCAN relaxation (12 atoms, 64 k-points, spin-polarised, 6 steps): 19 s on 16 vCPUs (Intel Xeon).", "r²SCAN single point with band energies, 3 runs (24 atoms, spin-polarised): from 9 s (3×3×3 k-mesh, bands at 12 k-points) to 40 s (128 k-points, bands at 84 k-points) on 16 vCPUs (Intel Xeon), summing to 80 s.", "r²SCAN+SOC single point with band energies (24 atoms, 3×3×3 k-mesh, bands at 12 k-points): 20 s on 16 vCPUs (Intel Xeon).", "Together these used 55 vCPU-minutes."]}}